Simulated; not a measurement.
{"formula": "Ba2CrMoO6", "space_group": "I4/mmm", "property": "dielectric response", "method": {"name": "r²SCAN+U (U = 1 eV on Cr and 2.7 eV on Mo) finite displacements for the vibrations and the Born charges, by forces and Berry phases, and HSE06 perturbation theory for the electronic permittivity, at 0 K, in its magnetic order", "program": "dft", "known_error": "In our tests of this method on magnetic insulators in which HSE06 gave a value, most of them with a U, the electronic permittivity was typically 5% from the measured one (12 crystals, whose mean errors reached 10%), and the static one typically 7% (15, many measured at room temperature, whose mean errors reached 21%), but no tested crystal had a moment on a 4d or 5d metal."}, "notes": ["Perturbation theory here doesn't take r²SCAN with spin, so the electronic permittivity is HSE06's, on the same structure.", "The indices and the reflectance, at normal incidence, hold well below the gap and above the vibrations, and the polarisability is by Clausius and Mossotti's relation. A single permittivity is a mean over directions, and the single index and the reflectance follow from the mean electronic permittivity. The principal indices are listed lowest first, and the birefringence is their spread.", "Tensors have x along a and y in the plane of a and b, and a Born tensor is that of the atom at its site's listed position, with a row for each direction of the field. An element's sites are numbered in the structure's order.", "The listed frequencies are harmonic, at Γ and transverse, with each degenerate set given once. Stability away from Γ wasn't calculated.", "The remaining notes are on the crystal's structure and ground state.", "The gap in r²SCAN+U may be too narrow, but a U on Mo or W can also open a gap in a crystal that is really a metal.", "r²SCAN+U can choose the wrong magnetic order, or give one to a crystal that really has none."], "caution": "Some of these results are doubtful; see the notes after them.", "structure": {"cell": {"a": 5.722, "c": 7.873}, "sites": [["Ba", "4d", 0, 0.5, 0.25], ["Cr", "2a", 0, 0, 0], ["Mo", "2b", 0, 0, 0.5], ["O", "4e", 0, 0, 0.2566], ["O", "8h", 0.2494, 0.2494, 0]], "relaxed_in": "r²SCAN+U (U = 1 eV on Cr and 2.7 eV on Mo)", "starting_structure": "a calculated one from the Materials Project"}, "values": {"static_permittivity": 24.3, "electronic_permittivity": 5.45, "ionic_permittivity": 18.9, "refractive_index": 2.33, "principal_refractive_indices": [2.325, 2.325, 2.353], "birefringence": 0.027, "reflectance_below_the_gap": 0.16, "electronic_polarisability_Å3_per_formula_unit": 18.4, "static_permittivity_tensor": [[24.9, 0, 0], [0, 24.9, 0], [0, 0, 23.2]], "electronic_permittivity_tensor": [[5.41, 0, 0], [0, 5.41, 0], [0, 0, 5.53]], "born_charges_e": [{"site": "Ba", "mean": 2.82, "tensor": [[2.77, 0, 0], [0, 2.77, 0], [0, 0, 2.91]]}, {"site": "Cr", "mean": 4.34, "tensor": [[4.58, 0, 0], [0, 4.58, 0], [0, 0, 3.86]]}, {"site": "Mo", "mean": 7.21, "tensor": [[6.83, 0, 0], [0, 6.83, 0], [0, 0, 7.97]]}, {"site": "O1", "mean": -2.86, "tensor": [[-1.76, 0, 0], [0, -1.76, 0], [0, 0, -5.05]]}, {"site": "O2", "mean": -2.87, "tensor": [[-3.36, -1.58, 0], [-1.58, -3.36, 0], [0, 0, -1.89]]}], "infrared_active_frequencies_cm-1": [154, 165, 303, 313, 319, 329, 345, 480, 540], "permittivity_that_each_adds": [1.11, 1.88, 7.53, 3.56, 1.94, 0.71, 0.41, 0.92, 0.8], "other_optical_frequencies_cm-1": [131, 132, 179, 180, 306, 374, 389, 544, 550, 759], "highest_polar_longitudinal_frequency_cm-1": 740}, "ground_state": {"method": "r²SCAN+U", "program": "dft", "energy_above_hull_meV_per_atom": 14, "magnetic_order": "antiferromagnetic"}, "notes_on_the_results": {"notes": ["Of the 18.9 that the ions add to the mean permittivity, 7.53 comes from the vibration at 303 cm⁻¹ (kinetic energy 73% O and 19% Cr), 3.56 from that at 313 cm⁻¹ (49% Cr and 49% O) and 1.94 from that at 319 cm⁻¹ (73% O and 27% Cr). The lowest vibration that adds 0.1 or more is at 154 cm⁻¹ (47% Ba, 22% Mo, 19% O and 12% Cr), and adds 1.11. The polar vibrations' mean frequency, weighted by what each adds and taken over inverse squares, is 264 cm⁻¹.", "The lowest optical vibration's kinetic energy is 100% Ba, and the highest one's 100% O.", "Where the gap without exact exchange is narrow or closed, as it is here, HSE06's electronic permittivity can be far off.", "The structure's symmetry forbids piezoelectricity.", "For comparison, the crystal was relaxed again and calculated wholly in PBEsol, with a U of 2.8 eV on Cr and 4.38 eV on Mo. Its volume there is 2.0% smaller. Its gap on the k-mesh is then 0.78 eV. That gives a mean electronic permittivity of 6.67 and a static one of 23.9, with the lowest vibration at 127 cm⁻¹. That relaxation, and any run in PBEsol with phonons or Berry phases, count in this record's times, but not in its values."]}, "run_times": {"this_property": ["r²SCAN+U finite-difference Γ-point phonons with their ground state (20 atoms, 96 k-points, spin-polarised): 3.2 min on 16 vCPUs (AMD EPYC).", "r²SCAN+U single point with Berry-phase polarisation, 13 runs (20 atoms, 245 k-points, spin-polarised): 10 to 80 s each on 16 vCPUs (AMD EPYC), summing to 7.1 min.", "HSE06 single point (20 atoms, 36 k-points, spin-polarised): 3.1 min on 16 vCPUs (AMD EPYC).", "HSE06 DFPT permittivity and Born charges with their ground state (20 atoms, 36 k-points, further k-points of its own for the field's response, spin-polarised): 2.9 min on 32 vCPUs (AMD EPYC).", "PBEsol+U single point, 5 runs (20 atoms, spin-polarised): from 4 s to 13 s (both of those: 36 k-points, light settings) on 4 vCPUs, summing to 40 s.", "PBEsol+U single point (20 atoms, 256 k-points, spin-polarised): 7 s on 16 vCPUs (AMD EPYC).", "PBEsol+U search for the lowest filling of the orbitals, 2 runs (20 atoms, 18 k-points, spin-polarised, light settings): 7 to 32 s each on 4 vCPUs (Intel Xeon).", "PBEsol+U relaxation (20 atoms, 72 k-points, spin-polarised, 8 steps): 39 s on 4 vCPUs (Intel Xeon Platinum 8259CL).", "PBEsol+U single point with band energies, 2 runs (20 atoms, 150 k-points, spin-polarised): 28 s (bands at 79 k-points) and 35 s (bands at 11 k-points) on 4 vCPUs (Intel Xeon).", "PBEsol+U DFPT Γ-point phonons, permittivity and Born charges with their ground state (20 atoms, 150 k-points, further k-points of its own for the field's response, spin-polarised): 2.5 min on 16 vCPUs (AMD EPYC).", "Together these used 6.0 vCPU-hours."]}}